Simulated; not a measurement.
{"film": "amorphous In–Zn oxide (In:Zn = 1:5)", "defect": "one added Cl", "method": "Plane-wave PAW DFT in our DFT code, at the one k-point (¼, ¼, ¼) and at the film's own fixed lattice. r²SCAN found the structures, with the middle of a smooth cutoff at 330 eV in the searches and then at 540 eV. HSE06, DD-PBE0 and HISS are single points at those structures, at 510 eV. DD-PBE0 has 1/ε∞ = 0.253 of exact exchange, by the film's calculated ε∞, and HISS is a double range-separated hybrid. An even number of electrons was relaxed without spin, and then tested for a lower magnetic state in r²SCAN, but not in the hybrids. \"HSE06, relaxed\" is no single point, but has each structure converged again in HSE06. At each charge DFT relaxed starting structures about the site. Where a first round of those gave a form of the wanted sort, with an even number of electrons, a learned potential proposed more. The lowest form of that sort was taken, which needn't be the lowest in the cell. Where hops were searched, it then settled, step by step, into any lower minimum that it reaches with its charge kept, either over less than 0.2 eV or, if that minimum is no hop away, by a way no higher than its lowest hop. The film wasn't annealed about it. Only the ion Cl⁻ was searched, between the film's atoms or in the place of an O that it pushes out. The first starts lay within about 3.5 Å of the chosen O, and were followed wherever they relaxed to. A formation energy has the Fermi level at the same method's conduction edge, counts Cl from ½Cl₂ at rest, and has Kumagai and Oba's correction for a charge's images. A site that has no such form, as one that traps nothing, has no value. Two sites that lead to one form count once. Each quantity is over the sites that have it in all the methods shown, if there are at least four, and a method that lacks over a fifth of its sites isn't shown. Any groups are by the metals about the defect's anion, or for a level or a filling about the O that was taken out.", "film's_making": "The film is modelled by 6 cubic, periodic and stoichiometric cells of 150 atoms, with no surface and no hydrogen of their own. A learned potential cooled each from a melt, at 30 K/ps from 1,900 to 700 K, at no pressure. Most compositions were cooled more slowly, but those like this one then tend to crystallise. 2 more of this film's cells were dropped for beginning to crystallise. r²SCAN relaxed the cells to zero pressure, though a cube keeps a shear stress of about 1 GPa, and aged them: it put a vacancy (neutral, and +2) or a proton at each O, or a hydride beside each metal atom, relaxed, undid that and relaxed again, and kept any form that was over 0.04 eV lower with no O–O or metal–metal bond. A wider search can still find lower ones. A sputtered or ALD film isn't made so, and its structure may differ.", "known_errors": {"levels": "At 30 sites of ten such defects in three compositions, r²SCAN's search was repeated with up to twice the starts and other random shakes. Of their 55 forms, 51 kept their energy within 0.05 eV. The other four differed by 0.3 to 0.5 eV (20 to 35% of r²SCAN's mean gap), two each way, so a search can miss a lower form. In cells four times as large, relaxed again in r²SCAN at the lower cutoff and with no new search, 55 formation energies moved by 0.13 eV, and 39 levels by 0.12 (root mean squares; both about 9% of that gap). Those of charged added O, of two holes and of two trapped electrons moved by up to 0.5. At the same structures, 16 r²SCAN levels differed in VASP by 0.04 eV, and 47 formation energies by 0.08 (root mean squares; 3 and 6% of that gap)."}, "lab_check": {"levels": "No energy or level of this defect in an amorphous film was compared with a measurement, so those and their trends with composition are unchecked. In crystals, the enthalpies of making ZnCl₂, GaCl₃ and InCl₃ from their metals' oxides and Cl₂, with O₂ given off, were compared with measured ones, at 298 K and with r²SCAN's harmonic modes. HSE06's were 0.06 eV off for each Cl (a root mean square; 25% of these small enthalpies), within our bar of 0.2 eV, r²SCAN's 28%, DD-PBE0's 24% and HISS's 9%. HSE06's changes between metals were off by 12% of the measured changes, within our bar of 50%. None has dispersion, which would lower these open crystals, so errors may cancel there. HSE06's gap of amorphous InGaZnO₄ is 21% under measured ones, and DD-PBE0's and HISS's are 8 to 9% over."}, "density_g/cm³": 5.92, "sites": "6 in 6 cells, each an O that was chosen at random, apart from its cell's others", "of_which_had_their_hops_searched,_and_so_could_settle_lower": 6, "mean_gap_eV": {"r²SCAN": 0.92, "HSE06": 2.04, "DD-PBE0": 2.76, "HISS": 2.93, "HSE06, relaxed": 2.07}, "the formation energy at charge −1, in eV": {"sites": 6, "mean": {"r²SCAN": -0.75, "HSE06": -0.64, "DD-PBE0": -0.99, "HISS": -1.32, "HSE06, relaxed": -0.66}, "standard_deviation": {"r²SCAN": 0.37, "HSE06": 0.38, "DD-PBE0": 0.38, "HISS": 0.41, "HSE06, relaxed": 0.38}, "least": {"r²SCAN": -1.39, "HSE06": -1.28, "DD-PBE0": -1.62, "HISS": -1.93, "HSE06, relaxed": -1.3}, "most": {"r²SCAN": -0.35, "HSE06": -0.19, "DD-PBE0": -0.53, "HISS": -0.76, "HSE06, relaxed": -0.21}}}